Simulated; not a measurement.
{"formula": "HfW2O8", "space_group": "P2_13", "property": "point defect", "of": {"defect": "Al on Hf's site"}, "method": {"name": "r²SCAN supercell at one k-point, searched from several starting structures in PBEsol, relaxed in VASP, given its energies by single points in our DFT code, corrected for its size, and set against HSE06's band edges", "program": "VASP 6.6.1 for the supercells' structures, with our DFT code for their energies, our DFT code for the band edges and the permittivity, and pydefect 0.10.1 for the correction", "known_error": "Twenty-four acceptors' levels were 0.26 eV from measured ones on average, and mostly too deep, and localised holes were up to 0.8 eV too deep; formation energies were 0.5 eV off for Schottky and Frenkel pairs, nearly all in halides, and a like calculation of neutral oxygen vacancies was 0.8 eV off. All those tests but the oxygen vacancies' had VASP's energies for the supercells, and not our DFT code's. The cells weren't relaxed again in our DFT code, which would usually change the energies only slightly. A capture's relaxation and emission peak are more sensitive to that."}, "notes": ["Charges from +1 to −1 were calculated, in a supercell of 88 atoms whose images lie 13.0 Å apart. There, at one mean-value k-point, away from Γ, VASP relaxed eight defect structures with PBEsol, and then, with r²SCAN, the best at each charge that the defect held. A relaxation stops, often at its first step in the second functional, once it is predicted to gain under 4 meV more in the first or 8 meV in the second, and that gain is counted. One that runs out of steps may have up to 50 meV left. The size correction (after Kumagai and Oba) uses a static permittivity of 10.3.", "Only the nearest neighbours are listed, so longer bonds may be left out. In such a compound of W, HSE06's gap may be too wide as well as too narrow, and the levels' depths err with it. The edges' error also passes into the formation energies of charged states, and of those with a shallow or localised carrier.", "The remaining notes are on the crystal's structure and ground state.", "In a wide-gap oxide of Ti, V, Nb, Ta, Mo or W, the gap in r²SCAN is typically 0 to 15% below the measured edge of absorption, by our tests."], "caution": "Some of these results are doubtful; see the notes after them.", "values": {"host_band_gap_eV": 5.44, "stable_charges": [0, -1], "further_charges_may_be_stable": true, "transition_levels": [{"charges": "0/-1", "above_valence_band_eV": 1.77, "below_conduction_band_eV": 3.67, "kind": "hole localised at the defect"}], "formation_energy_with_fermi_level_at_valence_band_top_eV": {"0": 1.99, "-1": 3.77}, "formation_energy_with_fermi_level_in_mid_gap_eV": 1.05, "growth_for_these_energies": {"favours_the_defect": "most", "chemical_potentials_from_elements_at_0_K_eV": {"Al": -6.62, "Hf": -9.21}, "in_equilibrium_with": ["the phases into which the crystal would decompose, in its place", "O₂ gas at 1000 K and 1 bar", "solid HfO₂ from the Materials Project", "solid Al₂O₃ from the Materials Project"]}, "unpaired_electrons": {"0": 1, "-1": 0}, "capture_of_a_carrier": {"charge_before": 0, "captures": "electron", "zero_phonon_line_eV": 3.67, "relaxation_energy_eV": 1.6, "mean_phonon_energy_meV": 60, "huang_rhys_factor": 26.7, "classical_barrier_to_nonradiative_capture_eV": 0.67, "emission_peak_if_radiative_eV": 2.07, "emission_width_at_300_K_eV": 0.81}}, "structure": {"cell": {"a": 9.171}, "sites": [["Hf", "4a", 0.2515, 0.2515, 0.2515], ["W", "4a", 0.5913, 0.5913, 0.5913], ["W", "4a", 0.8509, 0.8509, 0.8509], ["O", "4a", 0.4834, 0.4834, 0.4834], ["O", "4a", 0.7418, 0.7418, 0.7418], ["O", "12b", 0.038, 0.8069, 0.8178], ["O", "12b", 0.0446, 0.3028, 0.188]], "relaxed_in": "r²SCAN", "starting_structure": "a calculated one from the Materials Project"}, "ground_state": {"method": "r²SCAN", "program": "our DFT code", "energy_above_hull_meV_per_atom": 40, "magnetic_order": "none"}, "notes_on_the_results": {"notes": ["Aligned by the mean electrostatic potential, HSE06's valence-band top lies 0.69 eV below r²SCAN's, and its conduction-band bottom 0.42 eV above r²SCAN's, whose gap is 4.33 eV with the supercell's settings. These values leave out spin–orbit coupling, which narrows the ground state's gap by 0.07 eV. Unless it is said below, a deep level stays put while those edges move, so its depth changes by that edge's shift.", "The formation energies and levels are from single points in our DFT code with r²SCAN, at the same k-point, on the structures that VASP relaxed: the perfect cell's and the defect's at charges of +1, 0 and −1, and also as the trapped hole distorts it. The elements' energies are our DFT code's too, as the chemical potentials are. The structures, the spins, the orbitals that decide which states count and the relaxation that follows a capture are VASP's. So are r²SCAN's own gap and band edges above, and the energy by which the perfect crystal traps a carrier, which therefore compares only roughly with the energies here.", "At the level (0/−1) the hole is localised on a pair of O that were 2.73 Å apart. Its energy is taken from the orbital that it empties, in the distorted cell with that orbital filled, since r²SCAN would spread it out, and moves with the valence-band top from r²SCAN to HSE06. It isn't known whether the defect can turn positive, since no starting structure put a second hole into the first one's distortion.", "At a charge of −1, it has 6 O at 1.91 to 1.97 Å, where Hf had 6 O at 2.04 to 2.09 Å. At a charge of 0 the defect has the localised hole. It is shared by two O, which close from 2.73 to 2.35 Å and hold 58% and 33% of its orbital.", "These energies put the crystal 40 meV per atom above its competing phases of other formulas, so it is taken as level with them, which narrows the chemical potentials' range or fixes them.", "At a charge of 0 the defect can capture an electron from the conduction-band bottom, which frees 3.67 eV. The atoms then move, by 4.7 amu^½ Å in mass-weighted distance, and give 1.60 eV to phonons, so the emission peaks at 2.07 eV. Of that relaxation, 0.32 eV is the correction for the cell's size, mostly for the ions' polarisation beyond it. The motion and its forces are only those within the cell. By the forces that set off that motion, the phonons' mean energy is 60 meV, and so the Huang–Rhys factor is 27. That makes the band 0.73 eV wide at half its height in the cold, and 0.81 eV at 300 K. The two states' parabolas cross 0.67 eV up, which is the classical barrier to capture without light. Any error in HSE06's gap passes into these energies. Stiff modes rule the phonons' mean energy, so the Huang–Rhys factor is a lower bound. The electron is taken from its band's edge, though by this method it first traps itself in this crystal, by 0.66 eV, which would lower the zero-phonon line by as much. In our tests in GaN, this method's emission peaks were 0.15 to 0.9 eV too low.", "These further numbers aren't settled. A state at a charge of +1 isn't counted, since this method can't put a further, loosely held hole on the same footing as the trapped first one. If it is counted, then by r²SCAN's own states, at +1, 0 and −1, without the trapped one, (+1/0) lies 0.54 eV above the valence-band top.", "By this method a hole also traps itself in the perfect crystal, by 1.05 eV, so no more than the rest of its depth binds it to the defect.", "O₂ is taken as no richer than at 1000 K and 1 bar, and all else is at 0 K. With the Fermi level less than 1.67 eV below the conduction-band bottom its energy is below zero, so it would form until it had pushed the Fermi level back."]}, "run_times": {"this_property": ["Our DFT code, HSE06 single point with band energies (44 atoms, 2×2×2 k-mesh, bands at 1 k-point): 3.5 min on 16 vCPUs (AMD EPYC).", "Our DFT code, r²SCAN single point with band energies (44 atoms, 32 k-points, bands at 4 k-points): 16 s on 16 vCPUs (AMD EPYC).", "Our DFT code, r²SCAN DFPT Γ-point phonons, permittivity and Born charges with their ground state (44 atoms, 3×3×3 k-mesh, further k-points of its own for the field's response): 4.9 min on 16 vCPUs (AMD EPYC).", "pydefect, finite-size charge corrections, 15 runs: 2 to 4 s each on 4 vCPUs (AMD EPYC), summing to 33 s.", "Our DFT code, r²SCAN single point, 5 runs (88 atoms, 1 k-point): from 29 s to 2.3 min (charged cell) on 4 vCPUs (Intel Xeon), summing to 6.3 min.", "Our DFT code, r²SCAN single point with band energies (44 atoms, 32 k-points, bands at 12 k-points): 2.3 min on 4 vCPUs (Intel Xeon).", "Its runs, timed or not, include those on the perfect crystal, and any on an element, but not those behind its hull of competing phases."]}}